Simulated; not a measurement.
{"formula": "SrAgBiS3", "space_group": "P2_1/m", "property": "orbital make-up of the electronic states", "method": {"name": "r²SCAN+rVV10, with Löwdin's projections of the states", "program": "our DFT code", "known_error": "In our tests on 61 crystals, our DFT code and VASP agreed within 0.05 eV on a centre and 1 point on a share nine times in ten, but another choice of orbitals often changes a share by 10 to 60% of itself, and typically moves a centre by 0.1 eV, or by 0.3 for an early metal's d and 0.7 for a metal's p."}, "notes": ["Our DFT code projects the states on free atoms' orbitals, made orthogonal by Löwdin's method, and our own script averages over energy, so counts and shares are approximate.", "A shell's centre is the mean energy of the middle 80% of its filled states, over all its element's atoms, and its marks are the means around their 10% and 90% points. Its count includes its share of the bonds, so a formally empty shell has one too.", "Energies are from the valence-band top, and states are counted down to −12 eV, or −17 for Bi 6s, Bi 6p and S 3p. A shell may have gaps between its marks, so its centre is a mean and needn't be a level. Weight in a distant band can pull a mark far out, and the centre too.", "The shares of the highest filled and the lowest empty state are means over any states that are degenerate with them. Those within 0.3 eV can differ, since a flatter band nearby can outweigh that state.", "The rest of the states lies in shells that aren't named, such as most elements' outer s, or in no orbital, as between the atoms. Most metals' empty p shells aren't projected on, so their neighbours' counts and shares take in part of that weight.", "The empty d shell of Sr is projected on for the shares, and not for the counts.", "The d shell of Sr is wide enough to take in part of the neighbours' states, so its weight in the filled states can be too high.", "These states are calculated without spin–orbit coupling, which would split Bi 6p.", "The remaining notes are on the crystal's structure and ground state.", "r²SCAN+rVV10 puts Cu's and Ag's filled d levels too high, so such a compound's gap is typically 0.6 to 1.1 eV too narrow, and can close.", "With spin–orbit coupling a gap in r²SCAN+rVV10 is usually too narrow, so it needn't be nearer the real one than the gap without."], "values": {"filled_shells": {"Ag 4d": {"electrons_per_atom": 9.8, "centre_eV": -3.74, "lower_mark_eV": -4.8, "upper_mark_eV": -1.6}, "Bi 6s": {"electrons_per_atom": 2.0, "centre_eV": -10.27, "lower_mark_eV": -13.8, "upper_mark_eV": -2.9}, "Bi 6p": {"electrons_per_atom": 2.2, "centre_eV": null, "lower_mark_eV": null, "upper_mark_eV": -2.5}, "S 3p": {"electrons_per_atom": 5.0, "centre_eV": -2.48, "lower_mark_eV": -4.7, "upper_mark_eV": -0.8}}, "shares_within_0.3_eV_of_the_valence_band_top_percent": {"S 3p": 71, "Ag 4d": 23, "Sr 4d": 4, "the rest": 2}, "shares_within_0.3_eV_of_the_conduction_band_bottom_percent": {"Bi 6p": 57, "S 3p": 16, "Sr 4d": 4, "Ag 4d": 1, "the rest": 22}, "shares_of_the_highest_filled_state_percent": {"S 3p": 73, "Ag 4d": 23, "Sr 4d": 3, "the rest": 1}, "shares_of_the_lowest_empty_state_percent": {"Bi 6p": 57, "S 3p": 13, "Sr 4d": 4, "Ag 4d": 1, "the rest": 25}}, "structure": {"cell": {"a": 8.283, "b": 4.062, "c": 8.935, "beta": 103.72}, "sites": [["Ag", "2e", 0.0939, 0.25, 0.0869], ["Sr", "2e", 0.193, 0.25, 0.7397], ["Bi", "2e", 0.6734, 0.25, 0.6624], ["S", "2e", 0.0985, 0.25, 0.3774], ["S", "2e", 0.5682, 0.25, 0.3445], ["S", "2e", 0.7528, 0.25, 0.9973]], "relaxed_in": "r²SCAN+rVV10", "starting_structure": "a calculated one from the Alexandria database"}, "ground_state": {"method": "r²SCAN+rVV10", "program": "our DFT code", "energy_above_hull_meV_per_atom": 41, "magnetic_order": "none"}, "notes_on_the_results": {"notes": ["Part of Bi 6p lies far down, among the s bands, which pull its lower mark down to −12.3 eV, and can pull its centre too, which comes out at −4.82 eV, so neither is given as a value."]}, "run_times": {"this_property": ["Our DFT code, r²SCAN+rVV10 single point with density of states, 2 runs (12 atoms, 54 k-points, 686-point k-mesh for the density of states): 28 to 39 s each on 16 vCPUs (AMD EPYC).", "Of these, the runs added for the analysis of the shells (methods run: r²SCAN+rVV10) used 10 vCPU-minutes.", "Of these, the runs added for the analysis of the band edges (methods run: r²SCAN+rVV10) used 7.5 vCPU-minutes.", "A calculation may also rest on runs that weren't added for it."]}}